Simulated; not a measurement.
{"formula": "IrPd8Pt2", "space_group": "C2/m", "property": "magnetocrystalline anisotropy and orbital moments", "method": {"name": "r²SCAN with spin–orbit coupling, in the projected form, by second variation, summed by tetrahedra, without the spins' canting", "program": "dft", "known_error": "On 20 ferromagnetic metals in our tests, given their measured structures and orders, it had the measured easy direction for 16 and the anisotropy constant within a factor of two for 10, but another order can reverse its sign. r²SCAN has no unique form for spins that can tilt. On 60 random magnets with small cells, in the DFT code but with smearing, older PAW data and coarser k-meshes, the spin–orbit part in its multicollinear form, which we trust less, differed from the projected form's by a median of 21%, and had the other sign for 6."}, "notes": ["The anisotropy field is 2K/M, the magnetic hardness is √(K/μ₀M²), and the bound on the energy product is for a coercivity as large as that field.", "With so heavy an element, second variation can be a third off a self-consistent result.", "The anisotropy is for 0 K, and includes the dipolar energy. We haven't tested the orbital moments against measurements.", "An element's sites are numbered as they come in the structure.", "The remaining notes are on the crystal's structure and ground state.", "The magnetic orders were compared without spin–orbit coupling, which is strong on Ir, and can change which is lowest.", "r²SCAN can give a metal moments that are too large, or that the real one lacks, and can choose the wrong order."], "values": {"anisotropy_constant_MJ_per_m3": 6.33, "anisotropy_energy_meV_per_magnetic_atom": 6.5, "easy_axis": "[1 0 −4]", "hard_axis": "[0.61 0 1]", "direction_is_clear_of_the_k_point_error": true, "anisotropy_field_T": 52, "magnetic_hardness_parameter": 9.29, "bound_on_the_energy_product_kJ_per_m3": 18, "spin_magnetisation_T": 0.3, "orbital_moments_μB": {"spins along [1 0 −4]": {"Ir": 0.236, "Pd1": 0.018, "Pd2": 0.024, "Pd3": 0.014, "Pd4": 0.038, "Pt": 0.105}, "spins along b": {"Ir": 0.232, "Pd1": 0.012, "Pd2": 0.016, "Pd3": 0.019, "Pd4": 0.036, "Pt": 0.134}}}, "structure": {"cell": {"a": 14.118, "b": 3.893, "c": 6.18, "beta": 105.07}, "sites": [["Ir", "2a", 0, 0, 0], ["Pd", "4i", 0.0897, 0, 0.4501], ["Pd", "4i", 0.1806, 0, 0.907], ["Pd", "4i", 0.3653, 0, 0.8218], ["Pd", "4i", 0.4549, 0, 0.269], ["Pt", "4i", 0.2729, 0, 0.3656]], "relaxed_in": "r²SCAN", "starting_structure": "a calculated one from the Alexandria database"}, "ground_state": {"method": "r²SCAN", "program": "dft", "energy_above_hull_meV_per_atom": 58, "magnetic_order": "ferromagnetic"}, "notes_on_the_results": {"notes": ["Spin–orbit coupling is added to the collinear state by second variation. In r²SCAN the spin moments within atomic spheres are Ir 1.07, Pd1 0.30, Pd2 0.32, Pd3 0.29, Pd4 0.39, Pt 0.36 μB. The magnetic atoms are taken to be those of Ir.", "The easiest direction is [1 0 −4]. Spins along b cost 6.48 meV per magnetic atom more, and along [0.61 0 1], the hardest, 6.85. The barrier between the first two is K = 6.33 MJ/m³, to within about 0.52 from the k-points and how they are summed.", "In meV per magnetic atom, the energy along b less that along [1 0 −4] is made of +5.41 from spin–orbit coupling in second variation with smearing, +1.07 from removing the smearing and +0.00 from the dipolar fields between the atoms (without a sample's shape). Half the change in each element's spin–orbit energy is Ir +3.42, Pd −1.89, Pt +2.13. That splits what two elements cause together equally between them, and would add up to the first part if second order were exact.", "Orbital moments are means over a site's atoms, projected on orthogonalised (Löwdin) atomic orbitals, in second variation, and positive where parallel to the atom's spin.", "The dipolar part is summed over the spin density of the run without spin–orbit coupling. It leaves out each atom's field on itself, taking an atom to be all the points that lie nearest to it.", "In its projected form, r²SCAN sees the spin density only along the direction that is being tested, so a tilt of the spins away from that direction has no exchange field. Symmetry lets the spins cant when they lie along some of these directions. The projected form leaves out the energy of that canting, which can exceed the whole anisotropy, and reverse its sign.", "The finest k-mesh has 6,075 points. The directions' energies are summed on it by tetrahedra, which have no smearing but converge more slowly with the k-mesh. The density, the spin and orbital moments and the elements' shares have a Gaussian smearing of 0.1 eV. The PAW data and the cutoff, of 627 eV, are the defaults of the DFT code.", "The remaining notes are on the crystal's structure and ground state.", "Spin–orbit coupling takes the ground state's largest spin moment from 0.96 to 0.41 μB."]}, "run_times": {"this_property": ["r²SCAN single point (11 atoms, 225 k-points, spin-polarised): 72 s on 8 vCPUs (Intel Xeon).", "NumPy and SciPy, dipolar sum over the spin density: 8 s on 8 vCPUs (Intel Xeon).", "r²SCAN single point with force-theorem magnetic anisotropy, continued from the converged state, 2 runs (11 atoms, 225 k-points, spin-polarised): 9.8 min (1,800-point k-mesh for the non-self-consistent bands) and 27 min (6,075-point k-mesh for the non-self-consistent bands) on 8 vCPUs (Intel Xeon).", "Together these used 5.1 vCPU-hours."]}}